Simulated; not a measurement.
{"formula": "ZrTaO4", "space_group": "P2_1/c", "property": "plasma frequency and Fermi velocity", "method": {"name": "r²SCAN", "program": "The DFT code and BoltzTraP2 26.3.1", "known_error": "In our tests on 28 metals, its plasma frequencies missed the measured ones by 13% in the median and were mostly too high, most of all in the magnets Fe and FeSn, at 1.7 and 2.6 times the measured."}, "notes": ["BoltzTraP2 interpolated the bands from 426 irreducible k-points. The sums over the Fermi surface are at 300 K, without spin–orbit coupling. The plasma frequency is Drude's, unscreened. All electrons are taken to have one mean free path λ, which isn't calculated. Correlations that make electrons heavier are left out.", "These are the figures of the magnetic order that is given, and can change much with that order.", "The remaining notes are on the crystal's structure and ground state.", "Without a U, r²SCAN can turn an insulating oxide or halide with moments into a metal.", "r²SCAN can give a metal moments that are too large, or that the real one lacks, and can choose the wrong order."], "caution": "The crystal's structure or ground state is in some doubt; see the notes after the results.", "values": {"plasma_frequency_eV": 3.09, "rms_fermi_velocity_1e5_m_per_s": 3.0, "resistivity_times_mean_free_path_1e-16_ohm_m2": 16.4, "lowest_plasma_frequency_eV": 2.7, "highest_plasma_frequency_eV": 3.72, "resistivity_times_mean_free_path_along_best_axis_1e-16_ohm_m2": 11.9, "resistivity_times_mean_free_path_along_worst_axis_1e-16_ohm_m2": 20.9, "spin_polarisation_of_current_percent": 32}, "structure": {"cell": {"a": 5.774, "b": 4.85, "c": 5.79, "beta": 114.03}, "sites": [["Zr", "2a", 0, 0, 0], ["Ta", "2d", 0.5, 0, 0.5], ["O", "4e", 0.1616, 0.1907, 0.3621], ["O", "4e", 0.3631, 0.7092, 0.6654]], "relaxed_in": "r²SCAN", "starting_structure": "a calculated one from the Alexandria database"}, "ground_state": {"method": "r²SCAN", "program": "dft", "energy_above_hull_meV_per_atom": 117, "magnetic_order": "ferromagnetic", "kind_of_order_is_decided_in_this_method": false}, "notes_on_the_results": {"notes": ["The plasma frequency is 3.72 eV at 6° from [101], 2.76 along b and 2.70 at 6° from [10−1], with a root mean square of 3.09.", "The resistivity times λ is 11.9 × 10⁻¹⁶ Ω m² at 6° from [101], 19.5 along b and 20.9 at 6° from [10−1], with a harmonic mean of 16.4.", "The mean plasma frequency is 2.51 eV for the majority spin and 1.80 eV for the minority spin, which add in squares. In these sums the two spins have 0.34 and 0.16 states per eV and atom, with root-mean-square velocities of 2.95 and 3.10 × 10⁵ m/s. With one relaxation time, the current's spin polarisation is 32%, in favour of the majority spin.", "The remaining notes are on the crystal's structure and ground state.", "The magnetic order is undecided, since the lowest states are too close to rank with confidence."]}, "run_times": {"this_property": ["r²SCAN single point with band energies, 3 runs (12 atoms, 576 k-points, spin-polarised): from 19 s (bands at 154 k-points) to 39 s (bands at 426 k-points) on 16 vCPUs (AMD EPYC), summing to 87 s.", "BoltzTraP2, band interpolation and Boltzmann transport, 2 runs (12 atoms, 9 bands): 5 s (154 irreducible k-points) and 5 s (426 irreducible k-points) on 4 vCPUs (AMD EPYC).", "Together these used 24 vCPU-minutes."]}}